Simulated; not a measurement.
{"formula": "Ni2AuSn2Sb2", "space_group": "R-3m", "property": "relaxed structure and formation energy", "method": {"name": "r²SCAN", "program": "dft", "known_error": "On compounds other than oxides and halides in our tests, it missed measured formation enthalpies by 0.06 eV per atom and volumes by 1.6% on average. Its competing phases and elements may have used any of our builds. Put on one zero, their energies agreed within 0.13 meV per atom in nine of ten, but about one magnetic run in fifty ended in another state."}, "notes": ["A learned potential took the relaxation's first steps, and DFT finished it. No distortion of lower symmetry was looked for, except any that an order of spins or orbitals brings, so the crystal may be unstable against one.", "The values with spin–orbit coupling rest on a further run, with no atom moved. All the others leave it out.", "The hull is built from a list of measured and predicted phases of these elements, in the same method. Most of those were relaxed by a learned potential and then loosely by DFT, which in a few left the potential's cell as it was.", "In our tests the cohesive energies of 22 transition metals missed by 0.4 eV per atom on average, and a compound carries its elements' errors in proportion.", "The states at the Fermi level are averaged over about 0.1 eV.", "Our list of phases has no other structure of this formula, so none was compared.", "r²SCAN puts grey tin, the reference for Sn, about 0.1 eV per atom too far below white tin, the metal (against the real difference in Mehl et al., arXiv:2010.07168). So a metal's formation energy can be about 0.1 eV too high for each Sn atom, as our fit to measured intermetallics also finds, with a wide scatter. That changes its energy above the hull only where elemental Sn is a competing phase."], "values": {"formation_energy_eV_per_atom": -0.134, "energy_above_hull_meV_per_atom": 61, "cohesive_energy_eV_per_atom": 3.61, "band_gap_eV": 0.0, "states_at_fermi_level_per_eV_per_atom": 0.44, "unenhanced_sommerfeld_coefficient_mJ_per_K2_per_mol_of_atoms": 1.05, "density_g_per_cm3": 9.32, "volume_Å3_per_atom": 20.24, "magnetic_order": "none", "formation_energy_with_spin_orbit_eV_per_atom": -0.134, "band_gap_with_spin_orbit_eV": 0.0, "states_at_fermi_level_with_spin_orbit_per_eV_per_atom": 0.45, "dimensions_of_bonding": 3, "is_polar": false, "nearest_neighbours_Å": {"Ni–Sb": 2.59, "Ni–Au": 2.72, "Ni–Sn": 2.81}, "neighbours": {"Ni": "4 Sb (3 at 2.59 and 1 at 2.67 Å), 1 Au at 2.72 Å and 3 Sn at 2.81 Å", "Au": "2 Ni at 2.72 Å and 6 Sn at 2.85 Å", "Sn": "3 Ni at 2.81 Å, 3 Au at 2.85 Å and 3 Sb at 3.22 Å", "Sb": "4 Ni (3 at 2.59 and 1 at 2.67 Å), 3 Sb at 3.15 Å and 3 Sn at 3.22 Å"}, "shortest_distances_of_other_pairs_Å": {"Sn–Sn": 3.75}, "lowest_mixture_of_other_formulas": [{"formula": "NiAuSn2", "space_group": "P-3m1", "share_of_atoms": 0.571, "formation_energy_eV_per_atom": -0.196, "structure_is_from": "the Materials Project"}, {"formula": "NiSb2", "space_group": "Pnnm", "share_of_atoms": 0.429, "formation_energy_eV_per_atom": -0.193, "structure_is_from": "the Materials Project"}], "energy_above_that_mixture_meV_per_atom": 61}, "structure": {"cell": {"a": 4.304, "c": 26.498}, "sites": [["Ni", "6c", 0, 0, 0.1025], ["Au", "3a", 0, 0, 0], ["Sn", "6c", 0, 0, 0.3864], ["Sb", "6c", 0, 0, 0.2032]], "relaxed_in": "r²SCAN", "before_relaxation": {"source": "a calculated one, made by putting other elements into a structure from the Materials Project or the Crystallography Open Database and relaxing it with the learned potential PET-OMat", "space_group": "R-3m", "cell": {"a": 4.343, "c": 26.68}, "sites": [["Ni", "6c", 0, 0, 0.101], ["Au", "3a", 0, 0, 0], ["Sn", "6c", 0, 0, 0.3866], ["Sb", "6c", 0, 0, 0.2031]]}}, "notes_on_the_results": {"notes": ["The formation energy is relative to ferromagnetic fcc Ni, fcc Au, grey Sn and rhombohedral Sb.", "No lower state came from starting with parallel or opposed spins."]}, "run_times": {"relaxation_and_ground_state": ["r²SCAN single point, 9 runs: from 6 s (7 atoms, 81 k-points, spin-polarised) to 46 s (14 atoms, 128 k-points, spin-polarised, light settings) on 4 vCPUs (Intel Xeon), summing to 3.0 min.", "r²SCAN single point, 2 runs (14 atoms, 128 k-points, spin-polarised, light settings): 11 to 12 s each on 16 vCPUs (AMD EPYC).", "r²SCAN relaxation (7 atoms, 338 k-points, 5 steps): 15 s on 4 vCPUs (Intel Xeon 6975P-C).", "r²SCAN single point with band energies (7 atoms, 392 k-points, bands at 156 k-points): 10 s on 4 vCPUs (AMD EPYC 9R45).", "r²SCAN single point with density of states (7 atoms, 196 k-points, 1,568-point k-mesh for the density of states): 8 s on 4 vCPUs (AMD EPYC 9R45).", "r²SCAN+SOC single point with density of states (7 atoms, 196 k-points, 1,568-point k-mesh for the density of states): 1.8 min on 4 vCPUs (Intel Xeon).", "Together these used 28 vCPU-minutes."]}}